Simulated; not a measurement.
{"formula": "Ba2GeO4", "space_group": "P2_1/m", "property": "lattice thermal conductivity", "of": {"temperature_K": 300}, "method": {"name": "the phonons' Boltzmann equation with three-phonon, four-phonon and isotope scattering, and wave-like tunnelling between branches, on forces from r²SCAN", "program": "The DFT code, phono3py 4.13 and FourPhonon 1.3, with our own scripts for the force constants", "known_error": "In our tests near 300 K, some in PBEsol, crystals that were too anharmonic for this method or had imaginary modes came out at 0.3 to 4 times the measured value."}, "notes": ["The crystal is taken as perfectly ordered, and any mixing of its elements on one kind of site, as in a solid solution, would usually lower the conductivity, and greatly if their masses differ widely.", "An element's sites are numbered in the order in which the structure lists them.", "Wavevectors q are in the reciprocal axes of the conventional cell.", "The remaining notes are on the crystal's structure and ground state.", "The gap in r²SCAN is typically 20 to 30% too narrow, by our tests."], "caution": "Some of these results are doubtful; see the notes after them.", "values": {"conductivity_W_per_m_K": null}, "structure": {"cell": {"a": 5.906, "b": 6.03, "c": 7.546, "beta": 109.91}, "sites": [["Ba", "2e", 0.1846, 0.25, 0.0219], ["Ba", "2e", 0.3022, 0.25, 0.5712], ["Ge", "2e", 0.7638, 0.25, 0.211], ["O", "2e", 0.5596, 0.25, 0.3355], ["O", "2e", 0.6196, 0.25, 0.9628], ["O", "4f", 0.0413, 0.5193, 0.7292]], "relaxed_in": "r²SCAN", "starting_structure": "a calculated one from the Alexandria database"}, "ground_state": {"method": "r²SCAN", "program": "dft", "energy_above_hull_meV_per_atom": 72, "magnetic_order": "none"}, "notes_on_the_results": {"notes": ["The conductivity isn't settled, since at 300 K the calculated widths of its phonons are on average 10.3% of their frequencies, and we trust this perturbation theory only up to 8%. Without four-phonon scattering, whose calculated rates are unsure once they are so high, the mean width would be 5.1%. The fitted force constants give no imaginary phonon.", "The solution itself came to 0.77 W/(m K), as a mean over directions. That and the figures below may be far off, and count as no values. In our tests, crystals that were too anharmonic mostly came out at 0.4 to 0.9 times their measured conductivities, but CuI at 4 times. The force constants were fitted to the forces in 100 randomly displaced supercells, with Born charges found by perturbation theory with r²SCAN.", "By direction, the solution came to 0.76 W/(m K) along a, 0.78 along b and 0.83 along c, and its principal values are 0.67, 0.78 and 0.86. The lowest lies 24° from the normal to b and c.", "The heat capacity is 1.88 MJ/(m³ K). In displacements as large as classical thermal motion's, the cubic forces are 18% of the harmonic ones. The strongest bonds set that figure, which says little of a loosely held atom. Over all the modes, most of which carry little heat, the phonons' widths are on average 10.3% of their frequencies, and would be 5.1% without four-phonon scattering. Four-phonon collisions make 29% of the scattering of those that carry the heat.", "Half of the heat is carried by phonons below 57 cm⁻¹, and nine tenths below 394, in a spectrum that reaches 755 and whose widest gap runs from 455 to 673. Half is carried by free paths of over 1.4 nm, in modes that hold 3.8% of the heat capacity. Half is carried by phonons that are faster than 1.7 km/s, and half by those that live longer than 0.85 ps. These medians follow whichever modes still carry the heat, so more scattering can raise them.", "By frequency, in steps of 50 cm⁻¹ from zero, the shares of the heat are 45, 19, 9, 5, 1, 1, 5, 6 and 7%, with 3% above 450. By branch, counted from the lowest at each wavevector, the first 6 carry 10, 21, 4, 18, 2 and 2%, and the other 36 together 43%.", "These are the 8 modes with the largest shares of the heat on this mesh of 567 wavevectors, each with its number of equivalent wavevectors, its frequency, speed and lifetime, and their joint share: branch 4 at q = (0, 0, 1/7), ×2, 27 cm⁻¹, 4.2 km/s, 8.6 ps, 3.6%; branch 4 at q = (1/9, 0, 0), ×2, 22 cm⁻¹, 3.7 km/s, 11 ps, 3.4%; branch 4 at q = (1/9, 0, −1/7), ×2, 37 cm⁻¹, 4.7 km/s, 4.5 ps, 2.3%; branch 2 at q = (0, 0, 1/7), ×2, 14 cm⁻¹, 2.2 km/s, 18 ps, 2.0%; branch 2 at q = (0, 1/9, 0), ×2, 13 cm⁻¹, 2.1 km/s, 19 ps, 1.9%; branch 2 at q = (1/9, 0, 0), ×2, 14 cm⁻¹, 2.1 km/s, 16 ps, 1.6%; branch 2 at q = (1/9, 0, 1/7), ×2, 21 cm⁻¹, 2.2 km/s, 17 ps, 1.4%; branch 2 at q = (1/9, 1/9, 1/7), ×4, 24 cm⁻¹, 2.2 km/s, 6.9 ps, 1.1%. The modes nearest Γ also stand for the longer waves that the mesh misses, so their shares, and those of the lowest frequencies, depend on the mesh. The four-phonon rates are sampled at random, so the lifetime and share of a mode that is scattered mostly that way can be far off.", "It would be 39% higher without four-phonon scattering, the same with one isotope of each element, and 1% lower by relaxation times, which treat every collision as resisting the flow. Tunnelling between modes gives 39% of it, or 0.30 W/(m K), which is left out of the shares of the heat above. Our own correction for the longest sound waves, which phono3py's mesh samples poorly, gives 6% of the conductivity. In grains of 100 nm, whose walls scatter every phonon, it is 0.74 W/(m K), or 96% as much. That includes 0.30 W/(m K) of tunnelling, which was calculated again with the walls' scattering added to the modes' widths. Of the heat in those grains, tunnelling aside, half is carried below 67 cm⁻¹ and nine tenths below 401, and the lowest three branches carry 33%. With tunnelling, the conductivity within such a grain is 0.72 W/(m K) along a, 0.76 along b and 0.78 along c. Tunnelling isn't calculated again for the mean values without four-phonon scattering and with one isotope of each element, but is held at 0.30 W/(m K).", "By the fitted force constants, the lowest optical mode at Γ is 17 cm⁻¹, moving the atoms mostly along b, with 74% of its kinetic energy on Ba (51% on Ba1 and 23% on Ba2) and 24% on O (17% on O2); and the lowest mode of the waves that double the cell, at q = (1/2, 0, 0), is 18 cm⁻¹, moving the atoms mostly along b, with 85% of its kinetic energy on Ba (84% on Ba1) and 12% on O. Under 40 cm⁻¹ the fit can be off by tens of cm⁻¹, and can hide a weak instability. A mode can be low because its atoms are heavy, so these shares needn't show which atom is held most loosely.", "At 300 K its phonons are strongly damped. Heat then also shifts their frequencies, which is left out, and can change the value by a third or more.", "A separate calculation of its harmonic spectrum, by frozen waves, found no imaginary mode at its own wavevectors.", "The remaining notes are on the crystal's structure and ground state.", "The crystal lies 72 meV per atom above another structure of this formula, one from the Materials Project in space group P2_1/c."]}, "run_times": {"this_property": ["Drawing of randomly displaced supercells: 1 s on 4 vCPUs (Intel Xeon).", "r²SCAN single point, 52 runs: from 12 s (42 atoms, 4 k-points) to 48 s (56 atoms, 4 k-points) on 4 vCPUs (Intel Xeon), summing to 26 min.", "r²SCAN single point, 52 runs: from 6 s (70 atoms, 4 k-points) to 31 s (70 atoms, 6 k-points) on 16 vCPUs, summing to 15 min.", "r²SCAN DFPT permittivity and Born charges with their ground state (14 atoms, 36 k-points, further k-points of its own for the field's response): 19 s on 16 vCPUs (Intel Xeon).", "phono3py and FourPhonon, phonon Boltzmann transport with three-phonon scattering and randomly sampled four-phonon processes, after a fit of force constants to given forces (14 atoms, 567 three-phonon q-points): 5.8 min on 16 vCPUs (AMD EPYC).", "Together these used 7.2 vCPU-hours."]}}